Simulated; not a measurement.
{"formula": "TiIrPd", "space_group": "Cmcm", "property": "Mössbauer parameters", "of": {"nucleus": "193Ir"}, "method": {"name": "r²SCAN", "program": "dft", "known_error": "These runs use's own PAW data, which differ from the ground state's."}, "notes": ["Spin–orbit coupling is left out, which can move the gradients at and beside Ir. In our tests it moved some heavy elements' by next to nothing, and Bi's in Bi₂Se₃ by over half."], "values": {"sites": {"Ir": {"isomer_shift_mm_per_s": 1.02, "quadrupole_splitting_mm_per_s": -2.68, "Vzz_1e21_V_per_m2": -16.5, "asymmetry": 0.58, "Vzz_axis": "along b"}}}, "structure": {"cell": {"a": 3.642, "b": 12.297, "c": 3.94}, "sites": [["Ti", "4c", 0, 0.0898, 0.25], ["Ir", "4c", 0, 0.4196, 0.25], ["Pd", "4c", 0, 0.7452, 0.25]], "relaxed_in": "r²SCAN", "starting_structure": "a calculated one from the Alexandria database"}, "ground_state": {"method": "r²SCAN", "program": "dft", "energy_above_hull_meV_per_atom": 104, "magnetic_order": "none"}, "notes_on_the_results": {"notes": ["The parameters are for atoms at rest. Velocities are for the γ ray of 73 keV. The splitting has the sign of eQVzz, for the ground level's tabulated quadrupole moment Q of +751 mb (Stone, IAEA, INDC(NDS)-0833, 2021).", "By Löwdin's projections in the DFT code, Ir's d orbitals hold 8.03 electrons, and dxy + dx²−y² − (dxz + dyz)/2 − dz² is +0.04, with z along the axis of Vzz. These counts move charge from anions to cations, so they compare only between sites with like neighbours, and to about 0.03 electron. A positive imbalance makes Vzz more positive, but uneven p orbitals, which aren't counted, often outweigh it.", "The isomer shift is against Ir metal, from the density at the nucleus by a straight line that is fitted to the measured shifts of 7 sites. So few sites make the known error itself unsure, and five of them are complex ions, which we calculated in salts of our own choice."]}, "run_times": {"this_property": ["r²SCAN single point with electric field gradients (6 atoms, 4,500 k-points): 2.7 min on 4 vCPUs (Intel Xeon).", "r²SCAN single point with electric field gradients on a coarser k-mesh as a check (6 atoms, 2,160 k-points): 56 s on 4 vCPUs (Intel Xeon).", "r²SCAN single point (6 atoms, 972 k-points): 43 s on 4 vCPUs (Intel Xeon).", "Together these used 18 vCPU-minutes."]}}